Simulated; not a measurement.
{"formula": "Cs2NpBr4Cl2", "space_group": "C2/m", "property": "effective masses", "method": {"name": "r²SCAN+rVV10 without spin–orbit coupling or phonons, as the bare bands' conductivity masses, averaged over each edge's carriers at 300 K", "program": "The DFT code and BoltzTraP2 26.3.1"}, "notes": ["A carrier's mass is the harmonic mean over directions.", "The distance to the next band is the least at one k-point, among the states within 0.1 eV of the edge.", "The masses are averaged over magnetic domains.", "The moments are held in their order, which a real crystal may have lost at 300 K. Another order, even of nearly the same energy, can halve or double a heavy mass.", "Values are capped at 50 mₑ. A heavier mass is only rough, and the interpolation's noise can make it far too light.", "In reality an actinide's 5f bands are much changed by spin–orbit coupling and by correlation, which are left out, so the figures for any edge that is made of them are only a rough guide.", "The remaining notes are on the crystal's structure and ground state.", "A partly filled 5f shell has several states in r²SCAN, and a calculation can end in one that is up to 0.1 eV per atom above the lowest, with another gap and another ranking of the magnetic orders.", "The ground state's moments on neptunium are the spins alone, without the orbital moments that spin–orbit coupling brings. The real moments on neptunium, and their order, may be quite different, or they may vanish.", "r²SCAN puts the filled 5f levels of neptunium too high and the empty ones too low, so the real gap may be much wider than r²SCAN's, as it was by 1.5 to 2 eV in our tests of three dioxides.", "With spin–orbit coupling a gap in r²SCAN+rVV10 is usually too narrow, so it needn't be nearer the real one than the gap without.", "r²SCAN+rVV10 can choose the wrong magnetic order, or give one to a crystal that really has none."], "caution": "Some of these results are doubtful; see the notes after them.", "structure": {"cell": {"a": 13.095, "b": 7.733, "c": 6.204, "beta": 91.66}, "sites": [["Cs", "4i", 0.3314, 0, 0.7387], ["Np", "2a", 0, 0, 0], ["Br", "8j", 0.0884, 0.2562, 0.7572], ["Cl", "4i", 0.164, 0, 0.2443]], "relaxed_in": "r²SCAN+rVV10", "starting_structure": "a calculated one from the Alexandria database"}, "values": {"electron_mass_mₑ": 14, "electron_masses_by_direction_mₑ": {"along a": 6.2, "along b": 17, "normal to the ab plane": "over 50"}, "electron_density_of_states_mass_mₑ": 13, "effective_density_of_conduction_states_at_300_K_per_cm3": 1.1e+21, "distance_to_the_next_conduction_band_of_its_spin_eV": 0.0, "hole_mass_mₑ": 36, "hole_masses_by_direction_mₑ": {"along a": 22, "along b": 46, "along c": "over 50"}, "hole_density_of_states_mass_mₑ": 17, "effective_density_of_valence_states_at_300_K_per_cm3": 1.8e+21, "distance_to_the_next_valence_band_of_its_spin_eV": 0.0}, "ground_state": {"method": "r²SCAN+rVV10", "program": "dft", "energy_above_hull_meV_per_atom": 7, "magnetic_order": "antiferromagnetic", "kind_of_order_is_decided_in_this_method": false}, "notes_on_the_results": {"notes": ["Electrons: 6.20 mₑ along a, 17.1 along b and 910 normal to the ab plane, with a harmonic mean of 13.6. Their density-of-states mass, with all bands and valleys, is 12.5 mₑ. At the edge's own wavevector, the next band of its spin lies 0.07 eV higher. Among the states within 0.1 eV of the edge, that vertical distance falls to zero.", "Holes: 22.4 mₑ along a, 46.2 along b and 59 along c, with a harmonic mean of 36.1. Their density-of-states mass, with all bands and valleys, is 17.1 mₑ. At the edge's own wavevector, the next band of its spin lies 0.06 eV lower. Among the states within 0.1 eV of the edge, that vertical distance falls to zero.", "The gap of these bands, 1.74 eV, is well under HSE06's, 3.25, so their edges may be other states than the real ones, or have other shapes.", "The magnetic cell is twice as large as the crystal's primitive cell. That folds the bands, so the next band can be the same one, brought from another wavevector.", "The interpolation failed our checks on a uniform k-mesh of 120 points, so these masses are from one of 280, with any finer points near the band edges.", "The remaining notes are on the crystal's structure and ground state.", "The magnetic order is undecided, since the lowest states are too close to rank with confidence.", "The gap depends on the order: in r²SCAN+rVV10 and on the same k-points, another state, with a net moment of 3.0 μB per formula unit, has a gap that is 0.18 eV narrower."], "on_the_method": {"known_error": "We have no test on magnets or on bands as narrow as its electrons' and holes', whose masses depend strongly on the functional, and whose real carriers often hop as small polarons."}}, "run_times": {"this_property": ["r²SCAN+rVV10 single point with band energies, 10 runs (18 atoms, 72 k-points, spin-polarised): from 77 s (bands at 141 k-points) to 12 min (bands at 392 k-points) on 16 vCPUs, summing to 49 min.", "BoltzTraP2, band interpolation and Boltzmann transport, 2 runs (18 atoms, 14 bands): 4 s (173 irreducible k-points) and 20 s (1,044 irreducible k-points) on 4 vCPUs (Intel Xeon).", "Together these used 13 vCPU-hours."]}}